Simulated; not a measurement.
{"formula": "Ba2Ca2Bi2Se", "space_group": "I4/mmm", "property": "relaxed structure and formation energy", "method": {"name": "r²SCAN+rVV10", "program": "our DFT code", "known_error": "On compounds with a large volume per atom in our tests, it missed measured formation enthalpies by 0.06 eV per atom and volumes by 1.7% on average. Its competing phases and elements may have used one too. Put on one zero, their energies agreed within 0.13 meV per atom in nine of ten, but about one magnetic run in fifty ended in another state."}, "notes": ["A learned potential took the relaxation's first steps, and DFT finished it. No distortion of lower symmetry was looked for, except any that an order of spins or orbitals brings, so the crystal may be unstable against one.", "The values with spin–orbit coupling rest on a further run, with no atom moved. All the others leave it out. In our tests on six compounds, our DFT code and VASP differed by 0.01 eV per atom on average in the coupling's effect on the formation energy.", "The hull is built from a list of measured and predicted phases of these elements, in the same method. Most of those were relaxed by a learned potential and then loosely by DFT, which in a few left the potential's cell as it was.", "Without spin–orbit coupling, which lowers free atoms of Tl, Pb, Bi and Po, the cohesive energy is too high.", "The formation energy is relative to bcc Ba, fcc Ca, rhombohedral Bi and trigonal Se.", "Our list of phases has no other structure of this formula, so none was compared.", "Its two gaps alone don't show whether spin–orbit coupling has inverted the bands.", "Without spin–orbit coupling, the gap in r²SCAN+rVV10 of a compound of Pb, Bi or Po can be far wider than the real one, as it is in PbTe and Bi₂Te₃.", "With spin–orbit coupling a gap in r²SCAN+rVV10 is usually too narrow, unless the bands are inverted, so it needn't be nearer the real one than the gap without."], "values": {"formation_energy_eV_per_atom": -1.46, "energy_above_hull_meV_per_atom": 34, "cohesive_energy_eV_per_atom": 3.84, "band_gap_eV": 0.74, "gap_is_direct": false, "least_direct_gap_eV": 0.8, "density_g_per_cm3": 5.36, "volume_Å3_per_atom": 37.71, "magnetic_order": "none", "formation_energy_with_spin_orbit_eV_per_atom": -1.442, "band_gap_with_spin_orbit_eV": 0.3, "least_direct_gap_with_spin_orbit_eV": 0.3, "dimensions_of_bonding": 3, "is_polar": false, "nearest_neighbours_Å": {"Ca–Se": 2.69, "Ba–Se": 3.21, "Ca–Bi": 3.55}, "neighbours": {"Ba": "1 Se at 3.21 Å and 5 Bi (1 at 3.61 and 4 at 3.91 Å)", "Ca": "2 Se at 2.69 Å (180° apart) and 4 Bi at 3.55 Å", "Bi": "4 Ca at 3.55 Å and 5 Ba (1 at 3.61 and 4 at 3.91 Å)", "Se": "4 Ca at 2.69 Å and 2 Ba at 3.21 Å [SeCa₄Ba₂ octahedron]"}, "shortest_distances_of_other_pairs_Å": {"Ca–Ca": 3.8}, "lowest_mixture_of_other_formulas": [{"formula": "BaCa2Bi2", "space_group": "P-3m1", "share_of_atoms": 0.714, "formation_energy_eV_per_atom": -1.133, "structure_is_by_analogy": true}, {"formula": "BaSe", "space_group": "Fm-3m", "share_of_atoms": 0.286, "formation_energy_eV_per_atom": -2.395, "structure_is_from": "the Materials Project"}], "energy_above_that_mixture_meV_per_atom": 34}, "structure": {"cell": {"a": 5.377, "c": 18.264}, "sites": [["Ba", "4e", 0, 0, 0.1759], ["Ca", "4c", 0, 0.5, 0], ["Bi", "4e", 0, 0, 0.3734], ["Se", "2a", 0, 0, 0]], "relaxed_in": "r²SCAN+rVV10", "before_relaxation": {"source": "a calculated one from the Alexandria database", "space_group": "I4/mmm", "cell": {"a": 5.436, "c": 18.476}, "sites": [["Ba", "4e", 0, 0, 0.1759], ["Ca", "4c", 0, 0.5, 0], ["Bi", "4e", 0, 0, 0.3735], ["Se", "2a", 0, 0, 0]]}}, "notes_on_the_results": {"notes": ["No moments survive from a start with parallel spins.", "The band gap is indirect, from a point near k = (0.1, 0, 0) to the zone-boundary point k = (0, 0, 1). The least direct gap lies at the zone-boundary point k = (0, 0, 1). Here k is in the reciprocal axes of the conventional cell."]}, "run_times": {"relaxation_and_ground_state": ["The learned potential PET-MAD, first guess at the structure, which DFT may not use (7 atoms): 13 s on 4 vCPUs (Intel Xeon).", "Our DFT code, r²SCAN+rVV10 single point, 2 runs (7 atoms): 8 s (75 k-points) and 9 s (36 k-points, spin-polarised) on 4 vCPUs (AMD EPYC).", "Our DFT code, r²SCAN+rVV10 relaxation (7 atoms, 64 k-points, 6 steps): 22 s on 4 vCPUs (AMD EPYC).", "Our DFT code, r²SCAN+rVV10 relaxation (7 atoms, 147 k-points, 2 steps): 7 s on 16 vCPUs (AMD EPYC).", "Our DFT code, r²SCAN+rVV10 single point with band energies, 2 runs (7 atoms, 100 k-points): 8 s (bands at 10 k-points) and 24 s (bands at 59 k-points) on 4 vCPUs (AMD EPYC).", "Our DFT code, r²SCAN+rVV10+SOC single point with band energies, 2 runs (7 atoms, 75 k-points): 10 s (bands at 9 k-points) and 15 s (with a search for the band edges over many further k-points) on 16 vCPUs.", "Together these used 14 vCPU-minutes."]}}